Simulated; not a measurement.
{"formula": "ZrTi3Se6", "space_group": "R-3", "property": "magnetic moments under pressure", "method": {"name": "r²SCAN, from cells of slightly less and more volume with the shape and atoms relaxed, at 0 K", "program": "dft", "known_error": "In our tests of r²SCAN on three strongly magnetic metals, the net moment's fall with pressure was within 12% of the measured one in two of them, but three times too small in YFe₂, and in 29 crystals whose d ln m/d ln V was 1 or more, another meta-GGA found no magnetic order in half, and typically differed by a factor of two in the rest."}, "notes": ["The remaining notes are on the crystal's structure and ground state.", "Without a U, r²SCAN can turn an insulating sulfide or selenide with moments into a metal, as r²SCAN did GaV₄S₈ in our tests, though most such metals had no gap in HSE06 either.", "r²SCAN can give a metal moments that are too large, or that the real one lacks, and can choose the wrong order."], "caution": "The crystal's structure or ground state is in some doubt; see the notes after the results.", "values": {"log_moment_slope_with_log_volume": 4.63, "hydrostatic_bulk_modulus_GPa": 57.1}, "structure": {"cell": {"a": 6.36, "c": 18.746}, "sites": [["Zr", "3a", 0, 0, 0], ["Ti", "3b", 0, 0, 0.5], ["Ti", "6c", 0, 0, 0.1637], ["Se", "18f", 0.0019, 0.3405, 0.9145]], "relaxed_in": "r²SCAN", "starting_structure": "a calculated one from the Open Quantum Materials Database"}, "ground_state": {"method": "r²SCAN", "program": "dft", "energy_above_hull_meV_per_atom": 35, "magnetic_order": "antiferromagnetic", "kind_of_order_is_decided_in_this_method": false}, "notes_on_the_results": {"notes": ["With 2% less and more volume (steps of 0.02 in ln V), and the shape and atoms relaxed, in the same magnetic order, the pressure changes by +1.20 and −1.09 GPa, which is a bulk modulus of 57.1 GPa. Each 1% of volume changes a by 0.37% and c by 0.25%.", "The integral of the spin density's size, which is 0.27 μB per atom, changes by −10.31% when squeezed and by +8.21% when stretched, so d ln m/d ln V is 4.63.", "The remaining notes are on the crystal's structure and ground state.", "The magnetic order is undecided, since the lowest states are too close to rank with confidence.", "In its magnetic order, a distortion shifts atoms by up to 0.04 Å, which is averaged out in the structure that is given."]}, "run_times": {"this_property": ["r²SCAN relaxation in a fixed cell, 9 runs (20 atoms, 224 k-points, spin-polarised): from 2.0 min (1 step) to 4.1 min (5 steps) on 16 vCPUs (AMD EPYC), summing to 30 min."]}}